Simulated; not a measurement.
{"formula": "K3LaCe2Se6", "space_group": "C2/m", "property": "orbital make-up of the electronic states", "method": {"name": "r²SCAN+rVV10, with Löwdin's projections of the states", "program": "our DFT code", "known_error": "In our tests on 61 crystals, our DFT code and VASP agreed within 0.05 eV on a centre and 1 point on a share nine times in ten, but another choice of orbitals often changes a share by 10 to 60% of itself, and typically moves a centre by 0.1 eV, or by 0.3 for an early metal's d and 0.7 for a metal's p."}, "notes": ["Our DFT code projects the states on free atoms' orbitals, made orthogonal by Löwdin's method, and our own script averages over energy, so counts and shares are approximate.", "A shell's centre is the mean energy of the middle 80% of its filled states, over all its element's atoms, and its marks are the means around their 10% and 90% points. Its count includes its share of the bonds, so a formally empty shell has one too.", "Energies are from the valence-band top, and states are counted down to −12 eV, or −17 for K 3p, La 5d, Ce 5d and Se 4p. A shell may have gaps between its marks, so its centre is a mean and needn't be a level. Weight in a distant band can pull a mark far out, and the centre too.", "The shares of the highest filled and the lowest empty state are means over any states that are degenerate with them. Those within 0.3 eV can differ, since a flatter band nearby can outweigh that state.", "The rest of the states lies in shells that aren't named, such as most elements' outer s, or in no orbital, as between the atoms. Most metals' empty p shells aren't projected on, so their neighbours' counts and shares take in part of that weight.", "The d shells of La and Ce are wide enough to take in part of the neighbours' states, so their weight in the filled states can be too high.", "The f shell of La is empty in the free atom, so its count is mixed in from other states, and its weight in the filled states depends much on the projection.", "These states are calculated without spin–orbit coupling, which would split Ce 4f and Se 4p.", "The remaining notes are on the crystal's structure and ground state.", "r²SCAN leaves the 4f electron of trivalent Ce at the Fermi level, which can make an insulator a metal. A partly filled 4f shell has several states in r²SCAN, and a calculation can end in one that is up to 0.1 eV per atom above the lowest.", "r²SCAN+rVV10 can choose the wrong magnetic order, or give one to a crystal that really has none."], "caution": "The crystal's structure or ground state is in some doubt; see the notes after the results.", "structure": {"cell": {"a": 7.592, "b": 13.15, "c": 7.953, "beta": 108.56}, "sites": [["K", "2a", 0, 0, 0], ["K", "4g", 0, 0.3335, 0], ["La", "2d", 0, 0.5, 0.5], ["Ce", "4h", 0, 0.1666, 0.5], ["Se", "4i", 0.2357, 0, 0.7145], ["Se", "8j", 0.2394, 0.332, 0.7144]], "relaxed_in": "r²SCAN+rVV10", "starting_structure": "a calculated one from the Alexandria database"}, "values": {"filled_shells": {"K 3p": {"electrons_per_atom": 6.0, "centre_eV": -14.29, "lower_mark_eV": -14.4, "upper_mark_eV": -14.2}, "La 5d": {"electrons_per_atom": 1.7, "centre_eV": null, "lower_mark_eV": null, "upper_mark_eV": -2.3}, "La 4f": {"electrons_per_atom": 0.2, "centre_eV": -2.08, "lower_mark_eV": -2.9, "upper_mark_eV": -1.7}, "Ce 5d": {"electrons_per_atom": 1.7, "centre_eV": null, "lower_mark_eV": null, "upper_mark_eV": -2.4}, "Ce 4f": {"electrons_per_atom": 1.2, "centre_eV": -0.23, "lower_mark_eV": -2.0, "upper_mark_eV": 0.0}, "Se 4p": {"electrons_per_atom": 4.8, "centre_eV": -2.59, "lower_mark_eV": -3.5, "upper_mark_eV": -1.9}}, "shares_within_0.3_eV_of_the_valence_band_top_percent": {"Ce 4f": 99}, "shares_within_0.3_eV_of_the_conduction_band_bottom_percent": {"Ce 4f": 84, "Ce 5d": 6, "La 5d": 4, "Se 4p": 3, "La 4f": 1, "the rest": 3}, "shares_of_the_highest_filled_state_percent": {"Ce 4f": 100}, "shares_of_the_lowest_empty_state_percent": {"Ce 4f": 88, "La 5d": 5, "Ce 5d": 4, "Se 4p": 1, "the rest": 2}}, "ground_state": {"method": "r²SCAN+rVV10", "program": "our DFT code", "energy_above_hull_meV_per_atom": 0, "magnetic_order": "antiferromagnetic", "kind_of_order_is_decided_in_this_method": false}, "notes_on_the_results": {"notes": ["Part of La 5d lies far down, among the s bands, which pull its lower mark down to −11.2 eV, and can pull its centre too, which comes out at −3.63 eV, so neither is given as a value.", "Part of Ce 5d lies far down, among the s bands, which pull its lower mark down to −11.3 eV, and can pull its centre too, which comes out at −3.63 eV, so neither is given as a value.", "The highest energy at which K 3p holds most of the states is −14.19 eV, and the next band begins 1.10 eV above that.", "The remaining notes are on the crystal's structure and ground state.", "The magnetic order is undecided, since the lowest states are too close to rank with confidence.", "The gap depends on the order: in r²SCAN+rVV10 and on the same k-points, another state, with a net moment of 2.0 μB per formula unit, has a gap that is 0.11 eV narrower.", "Beside the open 4f shell of trivalent Ce, the gap in r²SCAN+rVV10 usually opens at the 4f levels, and one of this size was typically a third of HSE06's in our tests."]}, "run_times": {"this_property": ["Our DFT code, r²SCAN+rVV10 single point with density of states (12 atoms, 4×4×4 k-mesh, 648-point k-mesh for the density of states, spin-polarised): 3.2 min on 16 vCPUs (AMD EPYC)."]}}